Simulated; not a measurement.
{"formula": "YCo2P2", "space_group": "P4/nmm", "property": "electric field gradients and quadrupole couplings", "method": {"name": "r²SCAN", "program": "dft", "known_error": "In our tests on 74 crystals, none a known magnet or with a U, 83 quadrupole couplings lay typically 10% from the measured ones, but small ones can be far off, and in four salts with nearly degenerate d orbitals Fe's Mössbauer splittings were mostly 1.6 to 3 times too large."}, "notes": ["The gradients are for atoms at rest. Vzz is the tensor's principal value of largest size. A coupling is the size of eQVzz/h, for the isotope's tabulated quadrupole moment Q (Stone, IAEA, INDC(NDS)-0833, 2021). A site's number counts its element's sites in the structure's order.", "The gradients are those of the magnetic state, whose order, uneven filling of the orbitals or slight distortion can give a site a gradient or an asymmetry that the structure's symmetry forbids. Where it makes a site's atoms differ, the largest is given. An NQR line leaves out the hyperfine field of that order, which would split it.", "The remaining notes are on the crystal's structure and ground state.", "r²SCAN puts the magnetic metals Cr, Fe and Co too low in energy beside many of their compounds, so one that has been made can seem unstable, most of all where that element is among its competing phases.", "r²SCAN can give a metal moments that are too large, or that the real one lacks, and can choose the wrong order."], "caution": "Some of these results are doubtful; see the notes after them.", "values": {"sites": {"Y": {"Vzz_1e21_V_per_m2": -0.14, "asymmetry": 0.0}, "Co1": {"Vzz_1e21_V_per_m2": -3.61, "asymmetry": 0.0, "Vzz_axis": "along c", "isotope": "59Co", "quadrupole_coupling_size_MHz": 36.7, "highest_NQR_line_MHz": 7.86}, "Co2": {"Vzz_1e21_V_per_m2": -2.4, "asymmetry": 0.0, "Vzz_axis": "along c (towards a neighbouring P)", "isotope": "59Co", "quadrupole_coupling_size_MHz": 24.4, "highest_NQR_line_MHz": 5.23}, "P1": {"Vzz_1e21_V_per_m2": -3.94, "asymmetry": 0.0}, "P2": {"Vzz_1e21_V_per_m2": -0.24, "asymmetry": 0.0}}}, "structure": {"origin_choice": 2, "cell": {"a": 3.912, "c": 8.975}, "sites": [["Y", "2c", 0.25, 0.25, 0.2556], ["Co", "2a", 0.75, 0.25, 0], ["Co", "2c", 0.25, 0.25, 0.6132], ["P", "2b", 0.75, 0.25, 0.5], ["P", "2c", 0.25, 0.25, 0.8674]], "relaxed_in": "r²SCAN", "starting_structure": "a calculated one from the Alexandria database"}, "ground_state": {"method": "r²SCAN", "program": "dft", "energy_above_hull_meV_per_atom": 43, "magnetic_order": "ferromagnetic", "kind_of_order_is_decided_in_this_method": false}, "notes_on_the_results": {"notes": ["By Löwdin's projections, Co1's d orbitals hold 7.99 electrons, and dxy + dx²−y² − (dxz + dyz)/2 − dz² is −0.18, with z along the axis of Vzz; Co2's d orbitals hold 8.05 electrons, and dxy + dx²−y² − (dxz + dyz)/2 − dz² is −0.12, with z along the axis of Vzz. These counts move charge from anions to cations, so they compare only between sites with like neighbours, and to about 0.03 electron. A positive imbalance makes Vzz more positive, but uneven p orbitals, which aren't counted, often outweigh it.", "At Y, P1 and P2, a coarser mesh of k-points may change the gradient by up to a quarter, or by 0.04 × 10²¹ V/m² where it is small.", "The remaining notes are on the crystal's structure and ground state.", "The crystal lies 43 meV per atom above another structure of this formula, one built by analogy with a form of SmCo₂P₂, in space group I4/mmm.", "The magnetic order is undecided, since the lowest states are too close to rank with confidence."]}, "run_times": {"this_property": ["r²SCAN single point with electric field gradients, 2 runs (10 atoms, spin-polarised): 35 s (1,280 k-points) and 88 s (2,890 k-points) on 16 vCPUs (AMD EPYC).", "r²SCAN single point (10 atoms, 800 k-points, spin-polarised): 38 s on 16 vCPUs (AMD EPYC).", "Together these used 43 vCPU-minutes."]}}